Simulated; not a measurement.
{"formula": "BiPdTeO6", "space_group": "P-31c", "property": "band gap", "method": {"name": "HSE06, without phonons or spin–orbit coupling", "program": "dft", "known_error": "In our one test on a magnet of a 4d or 5d metal HSE06's gap was about 2 eV wider than the measured one, and in 44 magnetic insulators of 3d metals it missed by 0.7 eV on average."}, "notes": ["Spin–orbit coupling, which is left out, may narrow this gap.", "In our tests on 266 insulators with bismuth, it took 0.45 eV off the gap in the median, and up to 1.7.", "The remaining notes are on the crystal's structure and ground state.", "r²SCAN can choose the wrong magnetic order, or give one to a crystal that really has none."], "caution": "Some of these results are doubtful; see the notes after them.", "structure": {"cell": {"a": 5.308, "c": 9.894}, "sites": [["Bi", "2b", 0, 0, 0], ["Pd", "2c", "1/3", "2/3", 0.25], ["Te", "2d", "2/3", "1/3", 0.25], ["O", "12i", 0.0218, 0.3739, 0.6398]], "relaxed_in": "r²SCAN", "starting_structure": "a calculated one from the Alexandria database"}, "values": {"band_gap_eV": 1.7, "gap_type": "indirect", "valence_top_at": "Γ", "conduction_bottom_at": "M", "least_direct_gap_eV": 1.91, "least_direct_gap_at": "M", "band_gap_with_spin_orbit_eV": null, "sizes_of_the_largest_moments_within_atomic_spheres_μB": {"Pd": 0.58}}, "ground_state": {"method": "r²SCAN", "program": "dft", "energy_above_hull_meV_per_atom": 7, "band_gap_eV": 0.43, "band_gap_with_spin_orbit_eV": 0.36, "magnetic_order": "antiferromagnetic"}, "notes_on_the_results": {"notes": ["HSE06 can hold up moments and open a false gap in a compound of a 4d or 5d metal that is really a metal, as many ruthenates and molybdates are.", "HSE06 with spin–orbit coupling isn't set up here for magnets. The change that the coupling makes in r²SCAN would leave a gap of 1.63 eV, but what it does to this partly filled shell there needn't hold in HSE06.", "The remaining notes are on the crystal's structure and ground state.", "A distortion to a lower symmetry strains the crystal by up to 1.9% and shifts atoms by up to 0.06 Å, which is averaged out in the structure that is given."]}, "run_times": {"this_property": ["HSE06 single point with band energies (18 atoms, 32 k-points, bands at 2 k-points, spin-polarised): 88 s on 16 vCPUs (AMD EPYC)."]}}